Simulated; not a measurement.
{"formula": "C7H14N4OS", "space_group": "P-1", "property": "effective masses", "method": {"name": "r²SCAN+rVV10 without spin–orbit coupling or phonons, as the bare bands' conductivity masses, averaged over each edge's carriers at 300 K", "program": "The DFT code and BoltzTraP2 26.3.1"}, "notes": ["A carrier's mass is the harmonic mean over directions.", "The distance to the next band is the least at one k-point, among the states within 0.1 eV of the edge.", "A density-of-states mass gives the effective density of states at 300 K, and can lie under the conductivity mass where a band isn't parabolic.", "Values are capped at 50 mₑ. A heavier mass is only rough, and the interpolation's noise can make it far too light.", "Coordinates of k are in the reciprocal axes of the conventional cell.", "The remaining notes are on the crystal's structure and ground state.", "In a crystal of molecules, the gap in r²SCAN+rVV10 was typically 35 to 45% narrower than by G₀W₀ in our tests."], "caution": "Some of these results are doubtful; see the notes after them.", "structure": {"cell": {"a": 5.701, "b": 8.753, "c": 10.597, "alpha": 71.57, "beta": 75.76, "gamma": 85.81}, "sites": [["C", "2i", 0.0376, 0.2324, 0.2229], ["C", "2i", 0.0898, 0.7878, 0.0829], ["C", "2i", 0.1264, 0.284, 0.3243], ["C", "2i", 0.2643, 0.8563, 0.1383], ["C", "2i", 0.2896, 0.8776, 0.3604], ["C", "2i", 0.3398, 0.3881, 0.2789], ["C", "2i", 0.4364, 0.4369, 0.379], ["H", "2i", 0.0045, 0.7841, 0.331], ["H", "2i", 0.048, 0.8858, 0.7308], ["H", "2i", 0.0624, 0.6585, 0.1334], ["H", "2i", 0.0862, 0.1533, 0.9036], ["H", "2i", 0.0946, 0.6819, 0.819], ["H", "2i", 0.1652, 0.8073, 0.974], ["H", "2i", 0.1873, 0.2246, 0.1389], ["H", "2i", 0.2645, 0.8825, 0.5547], ["H", "2i", 0.2926, 0.9853, 0.0851], ["H", "2i", 0.3355, 0.541, 0.3999], ["H", "2i", 0.3478, 0.437, 0.9955], ["H", "2i", 0.4118, 0.3399, 0.4755], ["H", "2i", 0.3738, 0.5283, 0.6619], ["H", "2i", 0.4414, 0.799, 0.1223], ["O", "2i", 0.3737, 0.4632, 0.8947], ["N", "2i", 0.0241, 0.2477, 0.4535], ["N", "2i", 0.1726, 0.8313, 0.2841], ["N", "2i", 0.1788, 0.8432, 0.4964], ["N", "2i", 0.4269, 0.4364, 0.1483], ["S", "2i", 0.4411, 0.0274, 0.7008]], "relaxed_in": "r²SCAN+rVV10", "starting_structure": "a measured one from the Crystallography Open Database"}, "values": {"electron_mass_mₑ": 6.3, "electron_masses_by_direction_mₑ": {"at 18° from [11−1]": 3.6, "at 13° from [111]": 8.0, "at 17° from [1−10]": 14}, "electron_density_of_states_mass_mₑ": 5.5, "effective_density_of_conduction_states_at_300_K_per_cm3": 3.3e+20, "conduction_bottom_at": "zone-boundary point k = (0.5, 0.5, 0.5)", "distance_to_the_next_conduction_band_eV": 0.02, "hole_mass_mₑ": 43, "hole_masses_by_direction_mₑ": {"at 30° from [11−1]": 20, "at 11° from [111]": "over 50", "at 17° from [1−10]": "over 50"}, "hole_density_of_states_mass_mₑ": 17, "effective_density_of_valence_states_at_300_K_per_cm3": 1.7e+21, "valence_top_at": "Γ", "distance_to_the_next_valence_band_eV": 0.05}, "ground_state": {"method": "r²SCAN+rVV10", "program": "dft", "energy_above_hull_meV_per_atom": 237, "magnetic_order": "none"}, "notes_on_the_results": {"notes": ["Holes, whose edge lies at Γ: 20.3 mₑ at 30° from [11−1], 63 at 11° from [111] and 180 at 17° from [1−10], with a harmonic mean of 42.6. Their density-of-states mass, with all bands and valleys, is 16.9 mₑ. At the edge's own wavevector, the next band lies 0.10 eV lower. Among the states within 0.1 eV of the edge, that vertical distance falls to about 0.05 eV.", "HSE06 puts the valence top at zone-boundary point k = (0, 0.5, 0.5), so the holes' masses may differ from these."], "on_the_method": {"known_error": "We have no test on crystals of molecules or on bands as narrow as its electrons' and holes', whose masses depend strongly on the functional, and whose real carriers often hop as small polarons."}}, "run_times": {"this_property": ["r²SCAN+rVV10 single point with band energies, 4 runs (54 atoms, 24 k-points): from 18 s (bands at 58 k-points) to 69 s (bands at 320 k-points) on 16 vCPUs, summing to 2.5 min.", "BoltzTraP2, band interpolation and Boltzmann transport (54 atoms, 7 bands, 319 irreducible k-points): 4 s on 4 vCPUs (AMD EPYC).", "Together these used 40 vCPU-minutes."]}}